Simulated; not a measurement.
{"material": "amorphous SiO₂/largely crystalline HfO₂ with an oxide layer of 50% Ho and 50% Lu", "family": "dipole layers between amorphous silica and largely crystalline hafnia", "design": {"dopant": "Lu", "codopant": "Ho", "share": 50}, "added_cations_1e14_per_cm2": {"Ho": 3.63, "Lu": 3.63}, "method": "Learned potentials made this structure. NEP89 quenched the two films, and PET-MAD relaxed them, and then, with every mass set to 25 u, melted the middle of the stack at 5000 K, held it at 3200 K for 4.5 ps, cooled it to 1400 K in 9 ps and then to 100 K, and relaxed it. r²SCAN in our DFT code at 500 eV (PAW, Γ point, dipole correction) then relaxed it for up to 12 steps, towards 0.12 eV/Å. Atoms tagged 0 stayed where the potentials put them, and those tagged 2 moved as one body. The undoped stacks' and crystalline oxides' values were calculated beforehand in our DFT code, with the same PAW files. A threshold shift is the vacuum step of a blank, which is the same stack with a layer of HfO₂, less this stack's. The learned potential is poor for open 4f shells, so it melted Y in place of Ho, and only the DFT relaxation tells the two apart. There Ho is trivalent, with its 4f electrons held in the core, so their levels are left out of the gap.", "check_against_measurements": "This method missed its check: for six elements, differences between mean shifts were 0.32 V off, where 0.25 was allowed and predicting no change gives 0.44. That supports a large change's direction, and not its size. The other quantities are unchecked. No measured shift was compared for Ho. No measured shift was compared for Lu.", "limits": "There is no silicon channel, gate metal or fixed charge, and the layer was put at the interface by hand. The potentials have no explicit long-range electrostatics. PET-MAD's energies favour large dipoles more than r²SCAN's do, so it probably exaggerates differences between layers. The slab's free faces can set its gap. The melt's height is fixed by an assumed volume for each oxide, which the added thickness mostly repeats.", "note": "This is one small glass. Its step scatters from glass to glass by 0.6 to 1.2 V, depending on the layer, so only the mean of many is a prediction. A state's shares are as our DFT code divides it among the atoms, and another division would give other shares.", "caution": "Some of these results are doubtful; see the notes after them.", "zero_of_the_shifts": "The blank only adds HfO₂ to HfO₂, which should shift nothing, yet its vacuum step lies 0.26 ± 0.05 V from that of the stack with no layer, for an unknown cause. So the zero of these shifts is unsure by about that much, and those from the blank were mostly more negative than the measured ones. This layer's mean shift is negative from the blank and positive from the stack with no layer, so the calculation doesn't show which way it moves a threshold.", "threshold_shift_of_all_cells_V": {"mean": -0.219, "standard_error": 0.072, "cells": 128, "mean_from_the_stack_with_no_layer": 0.046}, "r2SCAN": {"vacuum_step_hafnia_less_silica_eV": -0.713, "slab_gap_eV": 4.488, "highest_filled_state_shares": {"O": 0.94, "Si": 0.01, "Hf": 0.03, "Ho": 0.01, "Lu": 0.01}, "lowest_empty_state_shares": {"O": 0.41, "Si": 0.0, "Hf": 0.58, "Ho": 0.0, "Lu": 0.01}, "threshold_shift_V": -0.905, "largest_force_left_eV_per_angstrom": 0.042, "dopants": {"Ho": {"effective_coordination_number": 5.37, "oxygen_bond_angstrom": 2.264, "share_of_its_oxygens_on_Si": 0.65, "share_of_its_oxygens_on_Hf": 0.41}, "Lu": {"effective_coordination_number": 5.33, "oxygen_bond_angstrom": 2.21, "share_of_its_oxygens_on_Si": 0.48, "share_of_its_oxygens_on_Hf": 0.57}}, "Si_O_Si_bridges": 40, "oxygens_on_one_Si": 16, "O_O_bonds": 0}, "structure_from_the_learned_potentials": {"cell_angstrom": [10.5, 10.5, 30.0], "elements": "O O O O O O Si Si O Si Si O Si Si O O O Si O O O O O Si O Si O O O O O O Si O O Si Si Si O Si O O O O Si O O O Si O O Si Si Si O Si O O O Si O Si O O O Si O O O Si O O O Hf O Hf O O Hf O O O O O Hf Hf O O O O O O Hf O Hf O O O O Hf O O O O O O Hf Hf Hf Hf O O Hf O O O Hf Hf O O O Hf O O O Hf Hf Hf O Hf O O O Hf Hf O O Hf O O O O O Hf O Ho O O O O Lu Ho O O Lu O Lu Lu O Ho O O Ho O", "tags": "01001011010111000000111110000110010111011001010100001110001000111111111121122112221212221211211211112221111212112222212221212222212112111211211111111111111111111111", "positions_angstrom": [[6.141, 8.973, 7.777], [0.614, 2.628, 13.105], [9.391, 1.949, 9.537], [10.166, 5.298, 6.731], [1.017, 7.784, 10.316], [6.963, 2.756, 8.89], [8.341, 3.191, 9.672], [9.402, 8.024, 16.89], [1.742, 6.793, 5.959], [4.752, 8.556, 10.737], [8.683, 5.002, 7.337], [8.504, 0.056, 11.541], [9.996, 2.69, 14.268], [3.027, 8.477, 15.473], [5.403, 3.307, 6.932], [3.148, 7.397, 8.136], [1.824, 9.548, 8.46], [3.17, 6.574, 6.731], [3.683, 3.306, 8.91], [4.172, 9.455, 9.526], [5.752, 9.444, 11.676], [8.529, 2.113, 13.714], [7.348, 9.746, 13.696], [3.211, 4.148, 10.309], [5.658, 7.353, 10.216], [0.199, 6.823, 6.481], [8.494, 9.266, 7.053], [4.538, 7.1, 6.003], [6.724, 8.22, 5.482], [3.018, 1.649, 16.224], [2.525, 3.26, 11.458], [7.877, 6.436, 7.116], [0.592, 8.653, 9.047], [2.364, 5.499, 9.909], [10.077, 9.801, 9.53], [9.012, 0.39, 10.016], [2.1, 6.781, 10.93], [7.003, 10.359, 12.247], [7.638, 0.006, 9.291], [6.789, 5.39, 12.847], [5.126, 0.933, 14.992], [3.407, 5.007, 6.983], [8.854, 4.558, 8.91], [1.694, 6.187, 12.325], [5.357, 8.448, 6.42], [7.872, 6.036, 13.856], [4.016, 9.436, 6.762], [10.263, 1.539, 15.408], [8.147, 7.855, 6.271], [7.968, 3.675, 6.652], [6.979, 1.038, 6.944], [7.304, 10.127, 7.765], [3.544, 0.939, 14.832], [5.646, 5.756, 10.343], [5.119, 8.076, 18.666], [4.506, 4.257, 7.898], [0.11, 7.644, 7.883], [5.345, 5.358, 8.812], [5.48, 6.295, 13.141], [3.329, 9.028, 8.21], [9.567, 7.525, 5.503], [6.842, 2.643, 7.28], [8.142, 3.202, 11.28], [8.804, 8.026, 18.454], [3.461, 7.74, 11.41], [7.421, 2.622, 12.607], [4.487, 4.86, 11.101], [2.873, 9.913, 14.759], [6.991, 5.464, 11.209], [2.189, 3.044, 13.053], [2.036, 7.276, 15.005], [3.023, 1.737, 13.523], [10.372, 3.604, 24.516], [5.065, 1.487, 20.385], [1.594, 8.208, 18.971], [10.37, 10.295, 22.991], [5.121, 9.176, 22.704], [6.886, 5.313, 20.801], [5.25, 6.792, 20.428], [5.12, 6.454, 22.504], [5.121, 3.925, 22.694], [6.869, 3.605, 24.514], [6.432, 6.398, 16.319], [8.62, 9.18, 22.698], [4.688, 6.71, 17.144], [6.87, 5.043, 22.985], [10.373, 6.411, 24.456], [10.368, 1.161, 24.468], [1.546, 5.402, 18.944], [1.62, 9.175, 22.699], [10.296, 5.33, 20.825], [3.4, 5.34, 20.802], [1.62, 7.702, 24.088], [9.973, 6.564, 16.513], [3.344, 4.199, 19.128], [8.621, 3.93, 22.702], [6.886, 3.516, 16.98], [10.297, 9.398, 16.956], [6.799, 2.596, 20.522], [3.353, 9.276, 19.083], [5.128, 1.204, 22.507], [8.62, 6.457, 22.502], [3.368, 8.851, 24.518], [6.797, 0.115, 20.785], [3.331, 5.239, 17.004], [1.575, 0.252, 18.752], [6.904, 3.977, 19.018], [1.62, 2.456, 24.093], [8.599, 6.662, 20.304], [5.12, 7.704, 24.091], [0.208, 3.727, 17.15], [5.191, 5.502, 18.822], [10.373, 5.041, 22.985], [3.371, 6.408, 24.46], [1.625, 6.452, 22.502], [10.369, 8.852, 24.515], [3.37, 10.289, 22.99], [10.423, 9.386, 19.208], [6.87, 6.411, 24.459], [6.871, 8.853, 24.517], [8.622, 1.209, 22.507], [1.694, 1.499, 20.444], [1.622, 3.922, 22.698], [6.974, 7.862, 20.424], [3.372, 3.602, 24.515], [3.372, 5.041, 22.985], [8.62, 7.707, 24.087], [5.122, 2.457, 24.089], [3.373, 1.16, 24.459], [8.618, 1.49, 20.423], [1.617, 1.202, 22.51], [3.456, 7.852, 20.559], [8.797, 0.124, 19.007], [6.871, 10.295, 22.992], [10.36, 4.04, 19.135], [0.001, 0.068, 20.889], [4.916, 0.264, 18.713], [8.621, 2.457, 24.094], [3.337, 0.053, 20.799], [3.394, 2.66, 20.679], [6.875, 1.162, 24.467], [10.452, 2.584, 20.599], [4.452, 7.707, 15.079], [1.582, 6.766, 20.411], [7.059, 0.274, 16.979], [6.613, 7.762, 14.511], [6.446, 1.386, 12.286], [10.255, 7.852, 20.592], [8.56, 5.334, 18.699], [8.658, 2.862, 18.919], [1.14, 1.675, 17.092], [8.5, 0.09, 15.484], [6.592, 3.83, 13.28], [3.283, 8.541, 17.064], [6.904, 9.537, 18.877], [1.78, 2.848, 18.822], [3.357, 6.213, 13.53], [5.533, 1.71, 16.917], [2.504, 4.294, 14.08], [8.238, 5.026, 16.085], [9.864, 4.198, 14.782], [4.987, 2.924, 18.741], [1.232, 5.289, 15.989], [8.261, 8.412, 15.814]]}, "structure_after_r2SCAN": {"cell_angstrom": [10.5, 10.5, 30.0], "elements": "O O O O O O Si Si O Si Si O Si Si O O O Si O O O O O Si O Si O O O O O O Si O O Si Si Si O Si O O O O Si O O O Si O O Si Si Si O Si O O O Si O Si O O O Si O O O Si O O O Hf O Hf O O Hf O O O O O Hf Hf O O O O O O Hf O Hf O O O O Hf O O O O O O Hf Hf Hf Hf O O Hf O O O Hf Hf O O O Hf O O O Hf Hf Hf O Hf O O O Hf Hf O O Hf O O O O O Hf O Ho O O O O Lu Ho O O Lu O Lu Lu O Ho O O Ho O", "tags": "01001011010111000000111110000110010111011001010100001110001000111111111121122112221212221211211211112221111212112222212221212222212112111211211111111111111111111111", "positions_angstrom": [[6.141, 8.973, 7.777], [0.597, 2.698, 13.075], [9.391, 1.949, 9.537], [10.166, 5.298, 6.731], [1.03, 7.787, 10.311], [6.963, 2.756, 8.89], [8.344, 3.192, 9.67], [9.49, 8.125, 16.835], [1.742, 6.793, 5.959], [4.761, 8.567, 10.74], [8.683, 5.002, 7.337], [8.497, 0.081, 11.538], [9.986, 2.774, 14.246], [3.069, 8.553, 15.447], [5.403, 3.307, 6.932], [3.148, 7.397, 8.136], [1.824, 9.548, 8.46], [3.17, 6.574, 6.731], [3.683, 3.306, 8.91], [4.172, 9.455, 9.526], [5.76, 9.458, 11.678], [8.529, 2.165, 13.695], [7.354, 9.808, 13.702], [3.225, 4.161, 10.309], [5.659, 7.367, 10.194], [0.199, 6.823, 6.481], [8.494, 9.266, 7.053], [4.538, 7.1, 6.003], [6.724, 8.22, 5.482], [3.002, 1.767, 16.19], [2.521, 3.287, 11.45], [7.877, 6.436, 7.116], [0.592, 8.653, 9.047], [2.391, 5.518, 9.908], [10.077, 9.801, 9.53], [9.014, 0.392, 10.018], [2.112, 6.789, 10.936], [6.997, 10.399, 12.251], [7.638, 0.006, 9.291], [6.82, 5.444, 12.837], [5.118, 1.02, 14.98], [3.407, 5.007, 6.983], [8.854, 4.558, 8.91], [1.709, 6.201, 12.33], [5.357, 8.448, 6.42], [7.901, 6.093, 13.84], [4.016, 9.436, 6.762], [10.275, 1.628, 15.382], [8.147, 7.855, 6.271], [7.968, 3.675, 6.652], [6.979, 1.038, 6.944], [7.304, 10.127, 7.765], [3.535, 1.021, 14.828], [5.658, 5.77, 10.342], [5.205, 8.197, 18.613], [4.506, 4.257, 7.898], [0.11, 7.644, 7.883], [5.345, 5.358, 8.812], [5.512, 6.351, 13.127], [3.329, 9.028, 8.21], [9.567, 7.525, 5.503], [6.842, 2.643, 7.28], [8.14, 3.229, 11.269], [8.878, 8.147, 18.391], [3.472, 7.748, 11.411], [7.412, 2.664, 12.596], [4.51, 4.86, 11.1], [2.864, 9.999, 14.771], [7.013, 5.504, 11.195], [2.177, 3.088, 13.045], [2.089, 7.342, 14.984], [3.005, 1.776, 13.498], [10.456, 3.749, 24.467], [5.146, 1.614, 20.335], [1.675, 8.342, 18.951], [10.454, 10.439, 22.941], [5.204, 9.321, 22.654], [6.966, 5.447, 20.746], [5.337, 6.922, 20.379], [5.204, 6.599, 22.455], [5.205, 4.069, 22.645], [6.952, 3.75, 24.464], [6.496, 6.52, 16.28], [8.704, 9.324, 22.648], [4.753, 6.815, 17.103], [6.954, 5.188, 22.935], [10.457, 6.555, 24.406], [10.452, 1.306, 24.418], [1.629, 5.535, 18.884], [1.703, 9.32, 22.65], [10.378, 5.469, 20.768], [3.472, 5.47, 20.752], [1.703, 7.847, 24.038], [10.08, 6.664, 16.493], [3.417, 4.309, 19.095], [8.705, 4.074, 22.652], [6.975, 3.65, 16.942], [10.364, 9.512, 16.892], [6.867, 2.731, 20.481], [3.438, 9.392, 19.042], [5.212, 1.348, 22.457], [8.704, 6.602, 22.452], [3.451, 8.995, 24.468], [6.88, 0.251, 20.729], [3.395, 5.354, 16.929], [1.642, 0.37, 18.704], [6.975, 4.106, 18.983], [1.704, 2.6, 24.043], [8.676, 6.794, 20.251], [5.204, 7.848, 24.041], [0.243, 3.852, 17.114], [5.244, 5.621, 18.776], [10.456, 5.186, 22.935], [3.455, 6.553, 24.41], [1.709, 6.597, 22.452], [10.452, 8.997, 24.465], [3.454, 10.434, 22.94], [10.497, 9.512, 19.167], [6.954, 6.556, 24.409], [6.955, 8.998, 24.467], [8.705, 1.354, 22.457], [1.769, 1.624, 20.397], [1.706, 4.067, 22.648], [7.06, 7.994, 20.37], [3.456, 3.747, 24.465], [3.455, 5.185, 22.935], [8.703, 7.852, 24.037], [5.206, 2.602, 24.039], [3.457, 1.305, 24.41], [8.693, 1.619, 20.378], [1.7, 1.347, 22.46], [3.549, 7.982, 20.51], [8.884, 0.263, 18.954], [6.954, 10.44, 22.942], [10.434, 4.169, 19.106], [0.085, 0.199, 20.839], [5.01, 0.387, 18.65], [8.705, 2.601, 24.044], [3.422, 0.186, 20.742], [3.473, 2.794, 20.633], [6.959, 1.307, 24.417], [10.533, 2.717, 20.56], [4.505, 7.825, 15.027], [1.659, 6.891, 20.361], [7.155, 0.386, 16.905], [6.662, 7.815, 14.483], [6.438, 1.426, 12.265], [10.321, 7.987, 20.542], [8.621, 5.467, 18.632], [8.731, 3.001, 18.9], [1.141, 1.782, 17.07], [8.58, 0.128, 15.425], [6.591, 3.883, 13.255], [3.339, 8.609, 17.036], [6.982, 9.664, 18.823], [1.841, 2.976, 18.782], [3.386, 6.25, 13.535], [5.629, 1.82, 16.874], [2.505, 4.329, 14.074], [8.322, 5.163, 16.094], [9.862, 4.276, 14.758], [5.064, 3.044, 18.691], [1.3, 5.362, 15.977], [8.35, 8.468, 15.742]]}, "notes_on_the_results": {"known_limit": "Where our DFT code holds a lanthanide's 4f shell in the core, it uses pslibrary's PAW files with an added f projector. That projector was set by agreement with VASP, so a repeat in VASP isn't wholly independent. "}, "run_times": ["melt and quench of 2 cells with the learned potential PET-MAD, 64 runs (164 atoms): 3,390 to 8,119 s each on 4 vCPUs (AMD EPYC).", "r²SCAN relaxation in our DFT code, 128 runs (164 atoms): 139 to 1,400 s each on 16 vCPUs (AMD EPYC, Intel Xeon).", "HSE06 single point in our DFT code, 4 runs (164 atoms): 642 to 1,086 s each on 16 vCPUs (AMD EPYC, Intel Xeon)."]}